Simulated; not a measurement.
{"series": "X–H + HF → X–F + H₂ (X is the site's own atom), at the dangling bond that H106 leaves in a stack of SiO₂ on Si(001) (model 3), and in stacks of the same bonding, by the channel's share of Ge", "what_changes": "the channel's share of Ge", "about": "These values are gathered from the members' own records, and the series may have further members that aren't given here. A pair of members is compared in the methods that have both. The methods disagree on it if two put it in opposite orders, each by more than any stated margin, and it's otherwise too close to tell if one is within that margin. Signs are counted likewise. A percentage is null where the mean size is within the margin. Agreement between methods doesn't show that they're right.", "quantities": [{"quantity": "the barrier from the start, in eV", "methods_and_checks": [{"for": ["0%: a dangling bond on Si, backed by three Si (a centre of the Pb family), with Si"], "about": "Plane-wave PAW DFT, with waves that fade out about a cutoff of 510 eV and end at 561, the one k-point (¼, ¼, ¼) and 0.01 eV of Gaussian smearing. A learned potential proposed each route, and r²SCAN and HSE06 each relaxed its ends and its elastic band, unless a member's note says otherwise. The other hybrids are single points on HSE06's path, and the other functionals on r²SCAN's. Each member has its own lowest route, so the partner atoms can differ, as well as what the series changes. A route has a start and an end. Each is this route's own local minimum, with the reactants or the products side by side, and their lowest form can lie well under it. A site alone was relaxed once from the clean stack's structure, with no search for lower forms. Against 10 measured activation energies of H₂'s reaction with dangling bonds and of the H's loss, with zero-point terms, HSE06 was 0.35 eV off on average (16% of their size). That missed our marks, but beat predicting no change between like cases. The others' mean misses were: HISS 0.36 eV (17%), r²SCAN 0.39 eV (18%). At the Si and Ge of a channel, its barriers counted from H₂ in the gas were on average 0.33 eV too low (21%), and its energies to free an H atom 0.48 eV too high (18%). Some of the measured barriers count from H₂ dissolved in the oxide, which could move that first error by 0.1 eV (6%) either way. Those are all in Si, SiGe, SiC or SiO₂, and no other material's, passivant's or step's energy was checked. On SiO₂ on Si(001) (model 3): The disorder of so small a cell leaves a built-in field of about 0.5 V/nm in the film, in HSE06, which shifts its levels with depth."}, {"for": ["25%: a dangling bond on Si, backed by two Si and one Ge (a centre of the Pb family), with Si₀.₇₅Ge₀.₂₅"], "about": "Plane-wave PAW DFT, with waves that fade out about a cutoff of 510 eV and end at 561, the one k-point (¼, ¼, ¼) and 0.01 eV of Gaussian smearing. A learned potential proposed each route, and r²SCAN and HSE06 each relaxed its ends and its elastic band, unless a member's note says otherwise. The other hybrids are single points on HSE06's path, and the other functionals on r²SCAN's. Each member has its own lowest route, so the partner atoms can differ, as well as what the series changes. A route has a start and an end. Each is this route's own local minimum, with the reactants or the products side by side, and their lowest form can lie well under it. A site alone was relaxed once from the clean stack's structure, with no search for lower forms. Against 10 measured activation energies of H₂'s reaction with dangling bonds and of the H's loss, with zero-point terms, HSE06 was 0.35 eV off on average (16% of their size). That missed our marks, but beat predicting no change between like cases. The others' mean misses were: HISS 0.36 eV (17%), r²SCAN 0.39 eV (18%). At the Si and Ge of a channel, its barriers counted from H₂ in the gas were on average 0.33 eV too low (21%), and its energies to free an H atom 0.48 eV too high (18%). Some of the measured barriers count from H₂ dissolved in the oxide, which could move that first error by 0.1 eV (6%) either way. Those are all in Si, SiGe, SiC or SiO₂, and no other material's, passivant's or step's energy was checked. On SiO₂ on strained Si₀.₇₅Ge₀.₂₅(001): The disorder of so small a cell leaves a built-in field of about 0.5 V/nm in the film, in HSE06, which shifts its levels with depth. The alloy's order has two planes of pure Si and two of half Ge in turn, which a trend with depth will follow. The three planes beside interface 2 have no Ge."}, {"for": ["50%: a dangling bond on Si, backed by two Si and one Ge (a centre of the Pb family), with Si₀.₅Ge₀.₅"], "about": "Plane-wave PAW DFT, with waves that fade out about a cutoff of 510 eV and end at 561, the one k-point (¼, ¼, ¼) and 0.01 eV of Gaussian smearing. A learned potential proposed each route, and r²SCAN and HSE06 each relaxed its ends and its elastic band, unless a member's note says otherwise. The other hybrids are single points on HSE06's path, and the other functionals on r²SCAN's. Each member has its own lowest route, so the partner atoms can differ, as well as what the series changes. A route has a start and an end. Each is this route's own local minimum, with the reactants or the products side by side, and their lowest form can lie well under it. A site alone was relaxed once from the clean stack's structure, with no search for lower forms. Against 10 measured activation energies of H₂'s reaction with dangling bonds and of the H's loss, with zero-point terms, HSE06 was 0.35 eV off on average (16% of their size). That missed our marks, but beat predicting no change between like cases. The others' mean misses were: HISS 0.36 eV (17%), r²SCAN 0.39 eV (18%). At the Si and Ge of a channel, its barriers counted from H₂ in the gas were on average 0.33 eV too low (21%), and its energies to free an H atom 0.48 eV too high (18%). Some of the measured barriers count from H₂ dissolved in the oxide, which could move that first error by 0.1 eV (6%) either way. Those are all in Si, SiGe, SiC or SiO₂, and no other material's, passivant's or step's energy was checked. On SiO₂ on strained Si₀.₅Ge₀.₅(001): The disorder of so small a cell leaves a built-in field of about 0.5 V/nm in the film, in HSE06, which shifts its levels with depth."}], "members": [{"member": "0%: a dangling bond on Si, backed by three Si (a centre of the Pb family), with Si", "note": "In r²SCAN another route's end, with the products placed otherwise, lies 0.14 eV under this one's, so the barrier from there is that much higher.", "HSE06": 1.63, "HISS": 1.77, "r²SCAN": 1.54, "r²SCAN+rVV10": 1.53, "RPBE": 1.4}, {"member": "25%: a dangling bond on Si, backed by two Si and one Ge (a centre of the Pb family), with Si₀.₇₅Ge₀.₂₅", "note": "In r²SCAN another route's end, with the products placed otherwise, lies 0.11 eV under this one's, so the barrier from there is that much higher.", "HSE06": 1.61, "HISS": 1.76, "r²SCAN": 1.52, "r²SCAN+rVV10": 1.52, "RPBE": 1.4}, {"member": "50%: a dangling bond on Si, backed by two Si and one Ge (a centre of the Pb family), with Si₀.₅Ge₀.₅", "note": "In r²SCAN another route's end, with the products placed otherwise, lies 0.12 eV under this one's, so the barrier from there is that much higher.", "HSE06": 1.6, "HISS": 1.75, "r²SCAN": 1.52, "r²SCAN+rVV10": 1.51, "RPBE": 1.39}], "agreement": {"margin": 0.05, "all methods": {"on_each_member's_sign": {"agree": 3, "disagree": 0}, "on_each_pair's_order": {"agree": 0, "disagree": 0, "too_close_to_tell": 3}}, "HISS against HSE06": {"on_each_member's_sign": {"agree": 3, "disagree": 0}, "on_each_pair's_order": {"agree": 0, "disagree": 0, "too_close_to_tell": 3}, "mean_difference": 0.147, "mean_absolute_difference_as_percent_of_the_mean_size": 9.1, "mean_absolute_difference_in_changes_between_members_as_percent_of_their_mean_size": null}, "r²SCAN against HSE06": {"on_each_member's_sign": {"agree": 3, "disagree": 0}, "on_each_pair's_order": {"agree": 0, "disagree": 0, "too_close_to_tell": 3}, "mean_difference": -0.0867, "mean_absolute_difference_as_percent_of_the_mean_size": 5.4, "mean_absolute_difference_in_changes_between_members_as_percent_of_their_mean_size": null}, "r²SCAN+rVV10 against HSE06": {"on_each_member's_sign": {"agree": 3, "disagree": 0}, "on_each_pair's_order": {"agree": 0, "disagree": 0, "too_close_to_tell": 3}, "mean_difference": -0.0933, "mean_absolute_difference_as_percent_of_the_mean_size": 5.8, "mean_absolute_difference_in_changes_between_members_as_percent_of_their_mean_size": null}, "RPBE against HSE06": {"on_each_member's_sign": {"agree": 3, "disagree": 0}, "on_each_pair's_order": {"agree": 0, "disagree": 0, "too_close_to_tell": 3}, "mean_difference": -0.217, "mean_absolute_difference_as_percent_of_the_mean_size": 13.4, "mean_absolute_difference_in_changes_between_members_as_percent_of_their_mean_size": null}}}, {"quantity": "the reverse barrier, in eV", "methods_and_checks": [{"for": ["0%: a dangling bond on Si, backed by three Si (a centre of the Pb family), with Si"], "about": "Plane-wave PAW DFT, with waves that fade out about a cutoff of 510 eV and end at 561, the one k-point (¼, ¼, ¼) and 0.01 eV of Gaussian smearing. A learned potential proposed each route, and r²SCAN and HSE06 each relaxed its ends and its elastic band, unless a member's note says otherwise. The other hybrids are single points on HSE06's path, and the other functionals on r²SCAN's. Each member has its own lowest route, so the partner atoms can differ, as well as what the series changes. A route has a start and an end. Each is this route's own local minimum, with the reactants or the products side by side, and their lowest form can lie well under it. A site alone was relaxed once from the clean stack's structure, with no search for lower forms. Against 10 measured activation energies of H₂'s reaction with dangling bonds and of the H's loss, with zero-point terms, HSE06 was 0.35 eV off on average (16% of their size). That missed our marks, but beat predicting no change between like cases. The others' mean misses were: HISS 0.36 eV (17%), r²SCAN 0.39 eV (18%). At the Si and Ge of a channel, its barriers counted from H₂ in the gas were on average 0.33 eV too low (21%), and its energies to free an H atom 0.48 eV too high (18%). Some of the measured barriers count from H₂ dissolved in the oxide, which could move that first error by 0.1 eV (6%) either way. Those are all in Si, SiGe, SiC or SiO₂, and no other material's, passivant's or step's energy was checked. On SiO₂ on Si(001) (model 3): The disorder of so small a cell leaves a built-in field of about 0.5 V/nm in the film, in HSE06, which shifts its levels with depth."}, {"for": ["25%: a dangling bond on Si, backed by two Si and one Ge (a centre of the Pb family), with Si₀.₇₅Ge₀.₂₅"], "about": "Plane-wave PAW DFT, with waves that fade out about a cutoff of 510 eV and end at 561, the one k-point (¼, ¼, ¼) and 0.01 eV of Gaussian smearing. A learned potential proposed each route, and r²SCAN and HSE06 each relaxed its ends and its elastic band, unless a member's note says otherwise. The other hybrids are single points on HSE06's path, and the other functionals on r²SCAN's. Each member has its own lowest route, so the partner atoms can differ, as well as what the series changes. A route has a start and an end. Each is this route's own local minimum, with the reactants or the products side by side, and their lowest form can lie well under it. A site alone was relaxed once from the clean stack's structure, with no search for lower forms. Against 10 measured activation energies of H₂'s reaction with dangling bonds and of the H's loss, with zero-point terms, HSE06 was 0.35 eV off on average (16% of their size). That missed our marks, but beat predicting no change between like cases. The others' mean misses were: HISS 0.36 eV (17%), r²SCAN 0.39 eV (18%). At the Si and Ge of a channel, its barriers counted from H₂ in the gas were on average 0.33 eV too low (21%), and its energies to free an H atom 0.48 eV too high (18%). Some of the measured barriers count from H₂ dissolved in the oxide, which could move that first error by 0.1 eV (6%) either way. Those are all in Si, SiGe, SiC or SiO₂, and no other material's, passivant's or step's energy was checked. On SiO₂ on strained Si₀.₇₅Ge₀.₂₅(001): The disorder of so small a cell leaves a built-in field of about 0.5 V/nm in the film, in HSE06, which shifts its levels with depth. The alloy's order has two planes of pure Si and two of half Ge in turn, which a trend with depth will follow. The three planes beside interface 2 have no Ge."}, {"for": ["50%: a dangling bond on Si, backed by two Si and one Ge (a centre of the Pb family), with Si₀.₅Ge₀.₅"], "about": "Plane-wave PAW DFT, with waves that fade out about a cutoff of 510 eV and end at 561, the one k-point (¼, ¼, ¼) and 0.01 eV of Gaussian smearing. A learned potential proposed each route, and r²SCAN and HSE06 each relaxed its ends and its elastic band, unless a member's note says otherwise. The other hybrids are single points on HSE06's path, and the other functionals on r²SCAN's. Each member has its own lowest route, so the partner atoms can differ, as well as what the series changes. A route has a start and an end. Each is this route's own local minimum, with the reactants or the products side by side, and their lowest form can lie well under it. A site alone was relaxed once from the clean stack's structure, with no search for lower forms. Against 10 measured activation energies of H₂'s reaction with dangling bonds and of the H's loss, with zero-point terms, HSE06 was 0.35 eV off on average (16% of their size). That missed our marks, but beat predicting no change between like cases. The others' mean misses were: HISS 0.36 eV (17%), r²SCAN 0.39 eV (18%). At the Si and Ge of a channel, its barriers counted from H₂ in the gas were on average 0.33 eV too low (21%), and its energies to free an H atom 0.48 eV too high (18%). Some of the measured barriers count from H₂ dissolved in the oxide, which could move that first error by 0.1 eV (6%) either way. Those are all in Si, SiGe, SiC or SiO₂, and no other material's, passivant's or step's energy was checked. On SiO₂ on strained Si₀.₅Ge₀.₅(001): The disorder of so small a cell leaves a built-in field of about 0.5 V/nm in the film, in HSE06, which shifts its levels with depth."}], "members": [{"member": "0%: a dangling bond on Si, backed by three Si (a centre of the Pb family), with Si", "note": "In r²SCAN another route's end, with the products placed otherwise, lies 0.14 eV under this one's, so the barrier from there is that much higher.", "HSE06": 1.93, "HISS": 2.11, "r²SCAN": 1.95, "r²SCAN+rVV10": 1.95, "RPBE": 1.75}, {"member": "25%: a dangling bond on Si, backed by two Si and one Ge (a centre of the Pb family), with Si₀.₇₅Ge₀.₂₅", "note": "In r²SCAN another route's end, with the products placed otherwise, lies 0.11 eV under this one's, so the barrier from there is that much higher.", "HSE06": 1.95, "HISS": 2.12, "r²SCAN": 1.98, "r²SCAN+rVV10": 1.98, "RPBE": 1.8}, {"member": "50%: a dangling bond on Si, backed by two Si and one Ge (a centre of the Pb family), with Si₀.₅Ge₀.₅", "note": "In r²SCAN another route's end, with the products placed otherwise, lies 0.12 eV under this one's, so the barrier from there is that much higher.", "HSE06": 1.95, "HISS": 2.11, "r²SCAN": 1.98, "r²SCAN+rVV10": 1.97, "RPBE": 1.8}], "agreement": {"margin": 0.05, "all methods": {"on_each_member's_sign": {"agree": 3, "disagree": 0}, "on_each_pair's_order": {"agree": 0, "disagree": 0, "too_close_to_tell": 3}}, "HISS against HSE06": {"on_each_member's_sign": {"agree": 3, "disagree": 0}, "on_each_pair's_order": {"agree": 0, "disagree": 0, "too_close_to_tell": 3}, "mean_difference": 0.17, "mean_absolute_difference_as_percent_of_the_mean_size": 8.7, "mean_absolute_difference_in_changes_between_members_as_percent_of_their_mean_size": null}, "r²SCAN against HSE06": {"on_each_member's_sign": {"agree": 3, "disagree": 0}, "on_each_pair's_order": {"agree": 0, "disagree": 0, "too_close_to_tell": 3}, "mean_difference": 0.0267, "mean_absolute_difference_as_percent_of_the_mean_size": 1.4, "mean_absolute_difference_in_changes_between_members_as_percent_of_their_mean_size": null}, "r²SCAN+rVV10 against HSE06": {"on_each_member's_sign": {"agree": 3, "disagree": 0}, "on_each_pair's_order": {"agree": 0, "disagree": 0, "too_close_to_tell": 3}, "mean_difference": 0.0233, "mean_absolute_difference_as_percent_of_the_mean_size": 1.2, "mean_absolute_difference_in_changes_between_members_as_percent_of_their_mean_size": null}, "RPBE against HSE06": {"on_each_member's_sign": {"agree": 3, "disagree": 0}, "on_each_pair's_order": {"agree": 0, "disagree": 0, "too_close_to_tell": 3}, "mean_difference": -0.16, "mean_absolute_difference_as_percent_of_the_mean_size": 8.2, "mean_absolute_difference_in_changes_between_members_as_percent_of_their_mean_size": null}}}, {"quantity": "the reaction energy, in eV", "methods_and_checks": [{"for": ["0%: a dangling bond on Si, backed by three Si (a centre of the Pb family), with Si"], "about": "Plane-wave PAW DFT, with waves that fade out about a cutoff of 510 eV and end at 561, the one k-point (¼, ¼, ¼) and 0.01 eV of Gaussian smearing. A learned potential proposed each route, and r²SCAN and HSE06 each relaxed its ends and its elastic band, unless a member's note says otherwise. The other hybrids are single points on HSE06's path, and the other functionals on r²SCAN's. Each member has its own lowest route, so the partner atoms can differ, as well as what the series changes. A route has a start and an end. Each is this route's own local minimum, with the reactants or the products side by side, and their lowest form can lie well under it. A site alone was relaxed once from the clean stack's structure, with no search for lower forms. Against 10 measured activation energies of H₂'s reaction with dangling bonds and of the H's loss, with zero-point terms, HSE06 was 0.35 eV off on average (16% of their size). That missed our marks, but beat predicting no change between like cases. The others' mean misses were: HISS 0.36 eV (17%), r²SCAN 0.39 eV (18%). At the Si and Ge of a channel, its barriers counted from H₂ in the gas were on average 0.33 eV too low (21%), and its energies to free an H atom 0.48 eV too high (18%). Some of the measured barriers count from H₂ dissolved in the oxide, which could move that first error by 0.1 eV (6%) either way. Those are all in Si, SiGe, SiC or SiO₂, and no other material's, passivant's or step's energy was checked. On SiO₂ on Si(001) (model 3): The disorder of so small a cell leaves a built-in field of about 0.5 V/nm in the film, in HSE06, which shifts its levels with depth."}, {"for": ["25%: a dangling bond on Si, backed by two Si and one Ge (a centre of the Pb family), with Si₀.₇₅Ge₀.₂₅"], "about": "Plane-wave PAW DFT, with waves that fade out about a cutoff of 510 eV and end at 561, the one k-point (¼, ¼, ¼) and 0.01 eV of Gaussian smearing. A learned potential proposed each route, and r²SCAN and HSE06 each relaxed its ends and its elastic band, unless a member's note says otherwise. The other hybrids are single points on HSE06's path, and the other functionals on r²SCAN's. Each member has its own lowest route, so the partner atoms can differ, as well as what the series changes. A route has a start and an end. Each is this route's own local minimum, with the reactants or the products side by side, and their lowest form can lie well under it. A site alone was relaxed once from the clean stack's structure, with no search for lower forms. Against 10 measured activation energies of H₂'s reaction with dangling bonds and of the H's loss, with zero-point terms, HSE06 was 0.35 eV off on average (16% of their size). That missed our marks, but beat predicting no change between like cases. The others' mean misses were: HISS 0.36 eV (17%), r²SCAN 0.39 eV (18%). At the Si and Ge of a channel, its barriers counted from H₂ in the gas were on average 0.33 eV too low (21%), and its energies to free an H atom 0.48 eV too high (18%). Some of the measured barriers count from H₂ dissolved in the oxide, which could move that first error by 0.1 eV (6%) either way. Those are all in Si, SiGe, SiC or SiO₂, and no other material's, passivant's or step's energy was checked. On SiO₂ on strained Si₀.₇₅Ge₀.₂₅(001): The disorder of so small a cell leaves a built-in field of about 0.5 V/nm in the film, in HSE06, which shifts its levels with depth. The alloy's order has two planes of pure Si and two of half Ge in turn, which a trend with depth will follow. The three planes beside interface 2 have no Ge."}, {"for": ["50%: a dangling bond on Si, backed by two Si and one Ge (a centre of the Pb family), with Si₀.₅Ge₀.₅"], "about": "Plane-wave PAW DFT, with waves that fade out about a cutoff of 510 eV and end at 561, the one k-point (¼, ¼, ¼) and 0.01 eV of Gaussian smearing. A learned potential proposed each route, and r²SCAN and HSE06 each relaxed its ends and its elastic band, unless a member's note says otherwise. The other hybrids are single points on HSE06's path, and the other functionals on r²SCAN's. Each member has its own lowest route, so the partner atoms can differ, as well as what the series changes. A route has a start and an end. Each is this route's own local minimum, with the reactants or the products side by side, and their lowest form can lie well under it. A site alone was relaxed once from the clean stack's structure, with no search for lower forms. Against 10 measured activation energies of H₂'s reaction with dangling bonds and of the H's loss, with zero-point terms, HSE06 was 0.35 eV off on average (16% of their size). That missed our marks, but beat predicting no change between like cases. The others' mean misses were: HISS 0.36 eV (17%), r²SCAN 0.39 eV (18%). At the Si and Ge of a channel, its barriers counted from H₂ in the gas were on average 0.33 eV too low (21%), and its energies to free an H atom 0.48 eV too high (18%). Some of the measured barriers count from H₂ dissolved in the oxide, which could move that first error by 0.1 eV (6%) either way. Those are all in Si, SiGe, SiC or SiO₂, and no other material's, passivant's or step's energy was checked. On SiO₂ on strained Si₀.₅Ge₀.₅(001): The disorder of so small a cell leaves a built-in field of about 0.5 V/nm in the film, in HSE06, which shifts its levels with depth."}], "members": [{"member": "0%: a dangling bond on Si, backed by three Si (a centre of the Pb family), with Si", "note": "In r²SCAN another route's end, with the products placed otherwise, lies 0.14 eV under this one's, so the barrier from there is that much higher.", "HSE06": -0.3, "HISS": -0.34, "r²SCAN": -0.42, "r²SCAN+rVV10": -0.41, "RPBE": -0.34}, {"member": "25%: a dangling bond on Si, backed by two Si and one Ge (a centre of the Pb family), with Si₀.₇₅Ge₀.₂₅", "note": "In r²SCAN another route's end, with the products placed otherwise, lies 0.11 eV under this one's, so the barrier from there is that much higher.", "HSE06": -0.34, "HISS": -0.37, "r²SCAN": -0.46, "r²SCAN+rVV10": -0.46, "RPBE": -0.4}, {"member": "50%: a dangling bond on Si, backed by two Si and one Ge (a centre of the Pb family), with Si₀.₅Ge₀.₅", "note": "In r²SCAN another route's end, with the products placed otherwise, lies 0.12 eV under this one's, so the barrier from there is that much higher.", "HSE06": -0.34, "HISS": -0.37, "r²SCAN": -0.46, "r²SCAN+rVV10": -0.46, "RPBE": -0.4}], "agreement": {"margin": 0.05, "all methods": {"on_each_member's_sign": {"agree": 3, "disagree": 0}, "on_each_pair's_order": {"agree": 0, "disagree": 0, "too_close_to_tell": 3}}, "HISS against HSE06": {"on_each_member's_sign": {"agree": 3, "disagree": 0}, "on_each_pair's_order": {"agree": 0, "disagree": 0, "too_close_to_tell": 3}, "mean_difference": -0.0333, "mean_absolute_difference_as_percent_of_the_mean_size": 10.2, "mean_absolute_difference_in_changes_between_members_as_percent_of_their_mean_size": null}, "r²SCAN against HSE06": {"on_each_member's_sign": {"agree": 3, "disagree": 0}, "on_each_pair's_order": {"agree": 0, "disagree": 0, "too_close_to_tell": 3}, "mean_difference": -0.12, "mean_absolute_difference_as_percent_of_the_mean_size": 36.7, "mean_absolute_difference_in_changes_between_members_as_percent_of_their_mean_size": null}, "r²SCAN+rVV10 against HSE06": {"on_each_member's_sign": {"agree": 3, "disagree": 0}, "on_each_pair's_order": {"agree": 0, "disagree": 0, "too_close_to_tell": 3}, "mean_difference": -0.117, "mean_absolute_difference_as_percent_of_the_mean_size": 35.7, "mean_absolute_difference_in_changes_between_members_as_percent_of_their_mean_size": null}, "RPBE against HSE06": {"on_each_member's_sign": {"agree": 3, "disagree": 0}, "on_each_pair's_order": {"agree": 0, "disagree": 0, "too_close_to_tell": 3}, "mean_difference": -0.0533, "mean_absolute_difference_as_percent_of_the_mean_size": 16.3, "mean_absolute_difference_in_changes_between_members_as_percent_of_their_mean_size": null}}}, {"quantity": "the top's height over the separated reactants, with the site neutral, any molecule in the gas and any carrier at the band edge of the material that each member names, in eV", "methods_and_checks": [{"for": ["0%: a dangling bond on Si, backed by three Si (a centre of the Pb family), with Si"], "about": "Plane-wave PAW DFT, with waves that fade out about a cutoff of 510 eV and end at 561, the one k-point (¼, ¼, ¼) and 0.01 eV of Gaussian smearing. A learned potential proposed each route, and r²SCAN and HSE06 each relaxed its ends and its elastic band, unless a member's note says otherwise. The other hybrids are single points on HSE06's path, and the other functionals on r²SCAN's. Each member has its own lowest route, so the partner atoms can differ, as well as what the series changes. A route has a start and an end. Each is this route's own local minimum, with the reactants or the products side by side, and their lowest form can lie well under it. A site alone was relaxed once from the clean stack's structure, with no search for lower forms. Against 10 measured activation energies of H₂'s reaction with dangling bonds and of the H's loss, with zero-point terms, HSE06 was 0.35 eV off on average (16% of their size). That missed our marks, but beat predicting no change between like cases. The others' mean misses were: HISS 0.36 eV (17%), r²SCAN 0.39 eV (18%). At the Si and Ge of a channel, its barriers counted from H₂ in the gas were on average 0.33 eV too low (21%), and its energies to free an H atom 0.48 eV too high (18%). Some of the measured barriers count from H₂ dissolved in the oxide, which could move that first error by 0.1 eV (6%) either way. Those are all in Si, SiGe, SiC or SiO₂, and no other material's, passivant's or step's energy was checked. On SiO₂ on Si(001) (model 3): The disorder of so small a cell leaves a built-in field of about 0.5 V/nm in the film, in HSE06, which shifts its levels with depth."}, {"for": ["25%: a dangling bond on Si, backed by two Si and one Ge (a centre of the Pb family), with Si₀.₇₅Ge₀.₂₅"], "about": "Plane-wave PAW DFT, with waves that fade out about a cutoff of 510 eV and end at 561, the one k-point (¼, ¼, ¼) and 0.01 eV of Gaussian smearing. A learned potential proposed each route, and r²SCAN and HSE06 each relaxed its ends and its elastic band, unless a member's note says otherwise. The other hybrids are single points on HSE06's path, and the other functionals on r²SCAN's. Each member has its own lowest route, so the partner atoms can differ, as well as what the series changes. A route has a start and an end. Each is this route's own local minimum, with the reactants or the products side by side, and their lowest form can lie well under it. A site alone was relaxed once from the clean stack's structure, with no search for lower forms. Against 10 measured activation energies of H₂'s reaction with dangling bonds and of the H's loss, with zero-point terms, HSE06 was 0.35 eV off on average (16% of their size). That missed our marks, but beat predicting no change between like cases. The others' mean misses were: HISS 0.36 eV (17%), r²SCAN 0.39 eV (18%). At the Si and Ge of a channel, its barriers counted from H₂ in the gas were on average 0.33 eV too low (21%), and its energies to free an H atom 0.48 eV too high (18%). Some of the measured barriers count from H₂ dissolved in the oxide, which could move that first error by 0.1 eV (6%) either way. Those are all in Si, SiGe, SiC or SiO₂, and no other material's, passivant's or step's energy was checked. On SiO₂ on strained Si₀.₇₅Ge₀.₂₅(001): The disorder of so small a cell leaves a built-in field of about 0.5 V/nm in the film, in HSE06, which shifts its levels with depth. The alloy's order has two planes of pure Si and two of half Ge in turn, which a trend with depth will follow. The three planes beside interface 2 have no Ge."}, {"for": ["50%: a dangling bond on Si, backed by two Si and one Ge (a centre of the Pb family), with Si₀.₅Ge₀.₅"], "about": "Plane-wave PAW DFT, with waves that fade out about a cutoff of 510 eV and end at 561, the one k-point (¼, ¼, ¼) and 0.01 eV of Gaussian smearing. A learned potential proposed each route, and r²SCAN and HSE06 each relaxed its ends and its elastic band, unless a member's note says otherwise. The other hybrids are single points on HSE06's path, and the other functionals on r²SCAN's. Each member has its own lowest route, so the partner atoms can differ, as well as what the series changes. A route has a start and an end. Each is this route's own local minimum, with the reactants or the products side by side, and their lowest form can lie well under it. A site alone was relaxed once from the clean stack's structure, with no search for lower forms. Against 10 measured activation energies of H₂'s reaction with dangling bonds and of the H's loss, with zero-point terms, HSE06 was 0.35 eV off on average (16% of their size). That missed our marks, but beat predicting no change between like cases. The others' mean misses were: HISS 0.36 eV (17%), r²SCAN 0.39 eV (18%). At the Si and Ge of a channel, its barriers counted from H₂ in the gas were on average 0.33 eV too low (21%), and its energies to free an H atom 0.48 eV too high (18%). Some of the measured barriers count from H₂ dissolved in the oxide, which could move that first error by 0.1 eV (6%) either way. Those are all in Si, SiGe, SiC or SiO₂, and no other material's, passivant's or step's energy was checked. On SiO₂ on strained Si₀.₅Ge₀.₅(001): The disorder of so small a cell leaves a built-in field of about 0.5 V/nm in the film, in HSE06, which shifts its levels with depth."}], "members": [{"member": "0%: a dangling bond on Si, backed by three Si (a centre of the Pb family), with Si", "note": "In r²SCAN another route's end, with the products placed otherwise, lies 0.14 eV under this one's, so the barrier from there is that much higher.", "HSE06": 1.47, "HISS": 1.57, "r²SCAN": 1.2, "r²SCAN+rVV10": 1.05, "RPBE": 1.56}, {"member": "25%: a dangling bond on Si, backed by two Si and one Ge (a centre of the Pb family), with Si₀.₇₅Ge₀.₂₅", "note": "In r²SCAN another route's end, with the products placed otherwise, lies 0.11 eV under this one's, so the barrier from there is that much higher.", "HSE06": 1.46, "HISS": 1.55, "r²SCAN": 1.18, "r²SCAN+rVV10": 1.03, "RPBE": 1.56}, {"member": "50%: a dangling bond on Si, backed by two Si and one Ge (a centre of the Pb family), with Si₀.₅Ge₀.₅", "note": "In r²SCAN another route's end, with the products placed otherwise, lies 0.12 eV under this one's, so the barrier from there is that much higher.", "HSE06": 1.44, "HISS": 1.54, "r²SCAN": 1.17, "r²SCAN+rVV10": 1.02, "RPBE": 1.54}], "agreement": {"margin": 0.05, "all methods": {"on_each_member's_sign": {"agree": 3, "disagree": 0}, "on_each_pair's_order": {"agree": 0, "disagree": 0, "too_close_to_tell": 3}}, "HISS against HSE06": {"on_each_member's_sign": {"agree": 3, "disagree": 0}, "on_each_pair's_order": {"agree": 0, "disagree": 0, "too_close_to_tell": 3}, "mean_difference": 0.0967, "mean_absolute_difference_as_percent_of_the_mean_size": 6.6, "mean_absolute_difference_in_changes_between_members_as_percent_of_their_mean_size": null}, "r²SCAN against HSE06": {"on_each_member's_sign": {"agree": 3, "disagree": 0}, "on_each_pair's_order": {"agree": 0, "disagree": 0, "too_close_to_tell": 3}, "mean_difference": -0.273, "mean_absolute_difference_as_percent_of_the_mean_size": 18.8, "mean_absolute_difference_in_changes_between_members_as_percent_of_their_mean_size": null}, "r²SCAN+rVV10 against HSE06": {"on_each_member's_sign": {"agree": 3, "disagree": 0}, "on_each_pair's_order": {"agree": 0, "disagree": 0, "too_close_to_tell": 3}, "mean_difference": -0.423, "mean_absolute_difference_as_percent_of_the_mean_size": 29.1, "mean_absolute_difference_in_changes_between_members_as_percent_of_their_mean_size": null}, "RPBE against HSE06": {"on_each_member's_sign": {"agree": 3, "disagree": 0}, "on_each_pair's_order": {"agree": 0, "disagree": 0, "too_close_to_tell": 3}, "mean_difference": 0.0967, "mean_absolute_difference_as_percent_of_the_mean_size": 6.6, "mean_absolute_difference_in_changes_between_members_as_percent_of_their_mean_size": null}}}, {"quantity": "the reaction energy between the separated reactants and products, in eV", "methods_and_checks": [{"for": ["0%: a dangling bond on Si, backed by three Si (a centre of the Pb family), with Si"], "about": "Plane-wave PAW DFT, with waves that fade out about a cutoff of 510 eV and end at 561, the one k-point (¼, ¼, ¼) and 0.01 eV of Gaussian smearing. A learned potential proposed each route, and r²SCAN and HSE06 each relaxed its ends and its elastic band, unless a member's note says otherwise. The other hybrids are single points on HSE06's path, and the other functionals on r²SCAN's. Each member has its own lowest route, so the partner atoms can differ, as well as what the series changes. A route has a start and an end. Each is this route's own local minimum, with the reactants or the products side by side, and their lowest form can lie well under it. A site alone was relaxed once from the clean stack's structure, with no search for lower forms. Against 10 measured activation energies of H₂'s reaction with dangling bonds and of the H's loss, with zero-point terms, HSE06 was 0.35 eV off on average (16% of their size). That missed our marks, but beat predicting no change between like cases. The others' mean misses were: HISS 0.36 eV (17%), r²SCAN 0.39 eV (18%). At the Si and Ge of a channel, its barriers counted from H₂ in the gas were on average 0.33 eV too low (21%), and its energies to free an H atom 0.48 eV too high (18%). Some of the measured barriers count from H₂ dissolved in the oxide, which could move that first error by 0.1 eV (6%) either way. Those are all in Si, SiGe, SiC or SiO₂, and no other material's, passivant's or step's energy was checked. On SiO₂ on Si(001) (model 3): The disorder of so small a cell leaves a built-in field of about 0.5 V/nm in the film, in HSE06, which shifts its levels with depth."}, {"for": ["25%: a dangling bond on Si, backed by two Si and one Ge (a centre of the Pb family), with Si₀.₇₅Ge₀.₂₅"], "about": "Plane-wave PAW DFT, with waves that fade out about a cutoff of 510 eV and end at 561, the one k-point (¼, ¼, ¼) and 0.01 eV of Gaussian smearing. A learned potential proposed each route, and r²SCAN and HSE06 each relaxed its ends and its elastic band, unless a member's note says otherwise. The other hybrids are single points on HSE06's path, and the other functionals on r²SCAN's. Each member has its own lowest route, so the partner atoms can differ, as well as what the series changes. A route has a start and an end. Each is this route's own local minimum, with the reactants or the products side by side, and their lowest form can lie well under it. A site alone was relaxed once from the clean stack's structure, with no search for lower forms. Against 10 measured activation energies of H₂'s reaction with dangling bonds and of the H's loss, with zero-point terms, HSE06 was 0.35 eV off on average (16% of their size). That missed our marks, but beat predicting no change between like cases. The others' mean misses were: HISS 0.36 eV (17%), r²SCAN 0.39 eV (18%). At the Si and Ge of a channel, its barriers counted from H₂ in the gas were on average 0.33 eV too low (21%), and its energies to free an H atom 0.48 eV too high (18%). Some of the measured barriers count from H₂ dissolved in the oxide, which could move that first error by 0.1 eV (6%) either way. Those are all in Si, SiGe, SiC or SiO₂, and no other material's, passivant's or step's energy was checked. On SiO₂ on strained Si₀.₇₅Ge₀.₂₅(001): The disorder of so small a cell leaves a built-in field of about 0.5 V/nm in the film, in HSE06, which shifts its levels with depth. The alloy's order has two planes of pure Si and two of half Ge in turn, which a trend with depth will follow. The three planes beside interface 2 have no Ge."}, {"for": ["50%: a dangling bond on Si, backed by two Si and one Ge (a centre of the Pb family), with Si₀.₅Ge₀.₅"], "about": "Plane-wave PAW DFT, with waves that fade out about a cutoff of 510 eV and end at 561, the one k-point (¼, ¼, ¼) and 0.01 eV of Gaussian smearing. A learned potential proposed each route, and r²SCAN and HSE06 each relaxed its ends and its elastic band, unless a member's note says otherwise. The other hybrids are single points on HSE06's path, and the other functionals on r²SCAN's. Each member has its own lowest route, so the partner atoms can differ, as well as what the series changes. A route has a start and an end. Each is this route's own local minimum, with the reactants or the products side by side, and their lowest form can lie well under it. A site alone was relaxed once from the clean stack's structure, with no search for lower forms. Against 10 measured activation energies of H₂'s reaction with dangling bonds and of the H's loss, with zero-point terms, HSE06 was 0.35 eV off on average (16% of their size). That missed our marks, but beat predicting no change between like cases. The others' mean misses were: HISS 0.36 eV (17%), r²SCAN 0.39 eV (18%). At the Si and Ge of a channel, its barriers counted from H₂ in the gas were on average 0.33 eV too low (21%), and its energies to free an H atom 0.48 eV too high (18%). Some of the measured barriers count from H₂ dissolved in the oxide, which could move that first error by 0.1 eV (6%) either way. Those are all in Si, SiGe, SiC or SiO₂, and no other material's, passivant's or step's energy was checked. On SiO₂ on strained Si₀.₅Ge₀.₅(001): The disorder of so small a cell leaves a built-in field of about 0.5 V/nm in the film, in HSE06, which shifts its levels with depth."}], "members": [{"member": "0%: a dangling bond on Si, backed by three Si (a centre of the Pb family), with Si", "note": "In r²SCAN another route's end, with the products placed otherwise, lies 0.14 eV under this one's, so the barrier from there is that much higher.", "HSE06": -0.76, "HISS": -0.79, "r²SCAN": -0.97, "r²SCAN+rVV10": -1.01, "RPBE": -0.76}, {"member": "25%: a dangling bond on Si, backed by two Si and one Ge (a centre of the Pb family), with Si₀.₇₅Ge₀.₂₅", "note": "In r²SCAN another route's end, with the products placed otherwise, lies 0.11 eV under this one's, so the barrier from there is that much higher.", "HSE06": -0.77, "HISS": -0.81, "r²SCAN": -0.98, "r²SCAN+rVV10": -1.03, "RPBE": -0.76}, {"member": "50%: a dangling bond on Si, backed by two Si and one Ge (a centre of the Pb family), with Si₀.₅Ge₀.₅", "note": "In r²SCAN another route's end, with the products placed otherwise, lies 0.12 eV under this one's, so the barrier from there is that much higher.", "HSE06": -0.78, "HISS": -0.81, "r²SCAN": -0.99, "r²SCAN+rVV10": -1.03, "RPBE": -0.77}], "agreement": {"margin": 0.05, "all methods": {"on_each_member's_sign": {"agree": 3, "disagree": 0}, "on_each_pair's_order": {"agree": 0, "disagree": 0, "too_close_to_tell": 3}}, "HISS against HSE06": {"on_each_member's_sign": {"agree": 3, "disagree": 0}, "on_each_pair's_order": {"agree": 0, "disagree": 0, "too_close_to_tell": 3}, "mean_difference": -0.0333, "mean_absolute_difference_as_percent_of_the_mean_size": 4.3, "mean_absolute_difference_in_changes_between_members_as_percent_of_their_mean_size": null}, "r²SCAN against HSE06": {"on_each_member's_sign": {"agree": 3, "disagree": 0}, "on_each_pair's_order": {"agree": 0, "disagree": 0, "too_close_to_tell": 3}, "mean_difference": -0.21, "mean_absolute_difference_as_percent_of_the_mean_size": 27.3, "mean_absolute_difference_in_changes_between_members_as_percent_of_their_mean_size": null}, "r²SCAN+rVV10 against HSE06": {"on_each_member's_sign": {"agree": 3, "disagree": 0}, "on_each_pair's_order": {"agree": 0, "disagree": 0, "too_close_to_tell": 3}, "mean_difference": -0.253, "mean_absolute_difference_as_percent_of_the_mean_size": 32.9, "mean_absolute_difference_in_changes_between_members_as_percent_of_their_mean_size": null}, "RPBE against HSE06": {"on_each_member's_sign": {"agree": 3, "disagree": 0}, "on_each_pair's_order": {"agree": 0, "disagree": 0, "too_close_to_tell": 3}, "mean_difference": 0.00667, "mean_absolute_difference_as_percent_of_the_mean_size": 0.9, "mean_absolute_difference_in_changes_between_members_as_percent_of_their_mean_size": null}}}]}